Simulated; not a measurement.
{"step": "H in the O vacancy → the vacancy + H on a nearby anion, in a cell of charge +1", "site": "a vacancy of O", "place": "6.0 Å into the amorphous Al₂O₃ from interface 1, the upper (001) face of Ge under Al₂O₃", "stack": "Al₂O₃ on Ge(001)", "series": ["the step H in the O vacancy → the vacancy + H on a nearby anion, in a cell of charge +1, at the O vacancy of amorphous Al₂O₃ in a stack of Al₂O₃ on Ge(001), by its depth at interface 1, the upper (001) face of Ge under Al₂O₃"], "model": "The clean cell has 242 atoms and is 11.4 × 11.4 Å in the plane. It repeats 17 Å of Ge and 13 Å of amorphous Al₂O₃, with no vacuum. The cell is a periodic stack of 17 Å of Ge(001), at its own r²SCAN lattice in the plane, and 13 Å of amorphous Al₂O₃, of about 3.1 g/cm³. The channel's two faces have 25 Ge–O and 4 Ge–H bonds, and 2 Ge–Ge between their own atoms. The film has just enough oxygen to close every shell. The learned potentials NEP89 and PET-MAD melted the film and cooled it over about 140 ps, with restraints that kept the faces' chosen bonds, the layers and a small dipole, and kept it from crystallising. It was chosen from several such quenches for a clean gap and a weak field in the channel, in r²SCAN. r²SCAN made and undid 12 defects in it, to let it settle, and relaxed its atoms and its period. A real interface has many local structures, and this is only one model. ", "method": "Plane-wave PAW DFT in our DFT code, with waves that fade out about a cutoff of 510 eV and end at 561, the one k-point (¼, ¼, ¼) and 0.01 eV of Gaussian smearing. A model of springs sketched routes for this step, with its possible partners and the sides from which they meet. A learned potential followed those, and proposed 4 routes. The meta-GGA r²SCAN took a single point at each one's top, and relaxed the ends of each, with all atoms free in a fixed lattice. It ran a climbing-image nudged elastic band of five inner images on 2 of them, and the one with about the lowest top is given, with a preference for the named bonds and for low ends. The screened hybrid HSE06 then relaxed that route's ends and band again. The values in the double range-separated hybrid HISS are single points on HSE06's structures. A charge's periodic images are removed by this study's own solution of Komsa and Pasquarello's model for layered dielectrics. A band edge is the bulk's in the same functional, lined up by the potential in its layer. Every functional's start, top and end were solved with a search for lower electronic states. This is one step at one site of one model, and another mechanism can be lower. The energies have no vibrations, tunnelling or temperature.", "known_errors": "Against 10 measured activation energies of H₂'s reaction with dangling bonds and of the H's loss, with zero-point terms, HSE06 was 0.35 eV off on average (16% of their size). That missed our marks, but beat predicting no change between like cases. The others' mean misses were: HISS 0.36 eV (17%), r²SCAN 0.39 eV (18%). At the Si and Ge of a channel, its barriers counted from H₂ in the gas were on average 0.33 eV too low (21%), and its energies to free an H atom 0.48 eV too high (18%). Some of the measured barriers count from H₂ dissolved in the oxide, which could move that first error by 0.1 eV (6%) either way. Those are all in Si, SiGe, SiC or SiO₂, and no other material's, passivant's or step's energy was checked. In 162 cases drawn at random, a wider search from another seed found a top over 0.1 eV lower in r²SCAN for 11, by up to 1.05 eV (65% of its barrier). In 124 cases, VASP's r²SCAN barrier on the same structures differed by 0.01 eV on average (0.9%).", "notes": ["In HSE06 the program warned that an end may lie above its minimum, which would make the barrier from it too low.", "In HSE06 the path passes a well of at least 0.42 eV, so it is more than one step, and only one of its tops was climbed.", "In HSE06 the path dips at least 0.42 eV under its start on that side of the top, so the barrier from that dip is higher.", "In HSE06 the path dips at least 0.29 eV under its end on that side of the top, so the barrier from that dip is higher.", "HSE06's band came to another top than r²SCAN's, with an atom over 0.4 Å away. So their barriers differ by the route as well as by the functional, and the top's vibrations aren't those of HSE06's."], "conventions": "The reaction energy is the end's less the start's. Each is this route's own local minimum, with the reactants or the products side by side, and their lowest form can lie well under it. Atoms keep their numbers in the clean stack, but for added ones and the site's own H, which follow those, and z runs across the layers. Each near atom is given in one periodic image, so a bond may cross the cell's edge. An IAO charge is an atom's charge in our DFT code's intrinsic atomic orbitals. This thin cell's gap is wider than the bulk's, so it can hold a carrier on atoms that it would leave in a thick layer.", "bonds_in_HSE06": {"broken": ["O124–Al240", "O125–Al180", "Al152–O216", "Al152–H243", "Al229–H243"], "formed": ["O124–Al180", "O125–H243"]}, "barrier_eV": {"HSE06": 2.54, "HISS": 2.71, "r²SCAN": 3.04}, "reverse_barrier_eV": {"HSE06": 0.53, "HISS": 0.53, "r²SCAN": 0.87}, "reaction_energy_eV": {"HSE06": 2.01, "HISS": 2.18, "r²SCAN": 2.17}, "agreement_of_the_functionals": {"all_give_the_reaction_energy_one_sign": true}, "paths": {"HSE06": {"distance_along_it_angstrom": [0.0, 1.26, 2.59, 4.07, 5.22, 6.43, 7.71], "uncorrected_energy_eV": [0.0, -0.42, -0.14, 2.6, 2.2, 1.71, 2.0], "lengths_angstrom": {"Al123–H243": [2.83, 2.84, 1.78, 1.82, 2.53, 2.51, 2.52], "O124–Al180": [2.81, 2.87, 2.8, 2.64, 2.12, 1.79, 1.76], "O124–Al240": [1.87, 1.85, 1.86, 1.87, 1.96, 2.13, 2.52], "O125–Al180": [1.84, 1.83, 1.81, 1.8, 1.99, 3.05, 3.07], "O125–H243": [3.28, 3.28, 2.48, 1.25, 0.96, 0.97, 0.97], "Al152–O216": [1.98, 1.98, 1.93, 1.97, 2.3, 2.68, 2.68], "Al152–H243": [1.77, 1.77, 1.82, 2.17, 2.39, 2.5, 2.5], "Al229–H243": [1.84, 1.9, 2.87, 4.11, 4.72, 4.71, 4.63]}}, "r²SCAN": {"distance_along_it_angstrom": [0.0, 0.94, 1.89, 2.9, 3.8, 4.7, 5.48], "uncorrected_energy_eV": [0.0, 0.1, 1.0, 3.04, 2.7, 2.44, 2.16], "lengths_angstrom": {"Al123–H243": [2.78, 1.98, 1.66, 1.82, 2.3, 2.6, 2.53], "O124–Al180": [2.8, 2.81, 2.69, 2.57, 2.14, 1.85, 1.76], "O124–Al240": [1.88, 1.88, 1.89, 1.9, 1.99, 2.11, 2.5], "O125–Al180": [1.84, 1.83, 1.78, 1.81, 1.96, 2.6, 3.04], "O125–H243": [3.24, 2.67, 2.19, 1.25, 0.98, 0.97, 0.97], "Al152–O216": [1.98, 1.97, 1.9, 1.97, 2.07, 2.49, 2.67], "Al152–H243": [1.78, 1.8, 1.83, 2.17, 2.42, 2.44, 2.5], "Al229–H243": [1.85, 2.45, 3.21, 4.03, 4.48, 4.76, 4.64]}}}, "hydrogen's_vibrations_in_r²SCAN": {"moving_atoms_with_all_others_held": ["H243"], "harmonic_modes_per_cm": {"start": [793, 983, 1451], "top": ["1142i", 980, 1407], "end": [799, 959, 3506]}, "zero_point_energy_to_add_eV": {"barrier": {"H": -0.052, "D": -0.037}, "reverse_barrier": {"H": -0.178, "D": -0.126}, "reaction_energy": {"H": 0.126, "D": 0.089}}}, "rates": {"about": "Estimates as (kT/h) exp(−barrier/kT), with any zero-point term above, and with no entropy or tunnelling. They are for atoms that already lie as at that end, so the supply of a reactant isn't in them. A barrier under 0.15 eV has none, nor has a path with no top between its ends, or an end that is held or that lies over a dip. The isotope ratio is from the harmonic partition functions of the modes above. An error of 0.1 eV is a factor of 18 at 125 °C, and of 6 at 400 °C.", "forward at 125 °C": {"log10_per_second": {"r²SCAN": -24.9}, "rate_over_that_with_D_for_every_moving_H": 1.7}, "forward at 400 °C": {"log10_per_second": {"r²SCAN": -9.2}, "rate_over_that_with_D_for_every_moving_H": 1.5}, "reverse at 125 °C": {"log10_per_second": {"r²SCAN": 4.2}, "rate_over_that_with_D_for_every_moving_H": 4.9}, "reverse at 400 °C": {"log10_per_second": {"r²SCAN": 8.0}, "rate_over_that_with_D_for_every_moving_H": 2.7}}, "electrons_in_HSE06": {"gap of Ge, eV": 0.67, "start": {"iao_charges": {"H243": -0.26, "Al152": 1.25, "Al123": 1.38, "Al229": 1.26, "O125": -0.88}}, "top": {"iao_charges": {"H243": 0.16, "Al152": 1.14, "Al123": 0.98, "Al229": 1.33, "O125": -0.84}, "localised orbitals over the valence edge of Ge": [{"eV": -0.62, "spin": "both", "filling": 1.0, "largest_shares": {"H243": 0.26, "Al123": 0.17, "O125": 0.16, "Al152": 0.1}}]}, "end": {"iao_charges": {"H243": 0.38, "Al152": 0.91, "Al123": 1.17, "Al229": 1.09, "O125": -0.75}, "localised orbitals over the valence edge of Ge": [{"eV": -0.93, "spin": "both", "filling": 1.0, "largest_shares": {"Al152": 0.28, "Al229": 0.15, "Al123": 0.13, "O129": 0.05}}]}}, "ends_in_HSE06": {"start": [{"atom": "H243", "bonds_angstrom": {"Al152": 1.774, "Al229": 1.844}, "bond_angles_degrees": [134.2]}, {"atom": "Al152", "bonds_angstrom": {"H243": 1.774, "O129": 1.796, "O155": 1.805, "O212": 1.81, "O216": 1.978}}, {"atom": "Al123", "bonds_angstrom": {"O119": 1.719, "O163": 1.772, "O125": 1.812, "O220": 1.888}, "bond_angles_degrees": [84.7, 95.2, 103.4, 111.8, 117.2, 140.0]}, {"atom": "Al229", "bonds_angstrom": {"O194": 1.806, "O170": 1.815, "O167": 1.828, "H243": 1.844, "O126": 1.85}}, {"atom": "O125", "bonds_angstrom": {"Al123": 1.812, "Al180": 1.841, "Al195": 1.848}, "bond_angles_degrees": [106.4, 114.3, 132.1]}], "end": [{"atom": "H243", "bonds_angstrom": {"O125": 0.967}}, {"atom": "Al152", "bonds_angstrom": {"O212": 1.83, "O129": 1.838, "O155": 1.847}, "bond_angles_degrees": [102.6, 105.5, 119.6]}, {"atom": "Al123", "bonds_angstrom": {"O119": 1.735, "O163": 1.862, "O125": 1.9, "O220": 1.914}, "bond_angles_degrees": [81.3, 82.8, 102.3, 103.4, 109.6, 145.7]}, {"atom": "Al229", "bonds_angstrom": {"O194": 1.828, "O170": 1.864, "O167": 1.882, "O126": 1.883}, "bond_angles_degrees": [78.3, 81.7, 90.2, 93.8, 107.4, 154.2]}, {"atom": "O125", "bonds_angstrom": {"H243": 0.967, "Al195": 1.844, "Al123": 1.9}, "bond_angles_degrees": [110.8, 119.5, 122.0]}]}, "near_atoms_in_HSE06_angstrom": {"start": {"H243": [1.21, 0.91, -1.71], "O125": [-0.71, -0.42, 0.59], "Al123": [-1.42, 0.17, -0.96], "Al152": [2.17, 0.76, -0.23], "O155": [2.24, -1.04, -0.09], "O129": [1.21, 2.01, 0.65], "Al180": [-0.14, -2.08, 1.14], "Al195": [-1.36, 0.43, 2.1], "O163": [-2.93, 0.75, -0.24], "O119": [-1.54, -1.09, -2.13], "O164": [-0.36, -3.08, -0.29], "O190": [-1.19, 2.17, 1.92], "O215": [0.16, 0.42, 3.06], "Al122": [-0.65, -2.61, -1.98], "O138": [1.27, -1.87, 2.15], "O220": [-1.53, 1.74, -2.01], "Al141": [2.94, -1.27, 1.69], "O216": [3.39, 0.59, 1.32], "O212": [3.63, 1.42, -1.07], "O142": [-1.43, -2.65, 2.25], "Al154": [-2.94, 2.34, -1.06], "Al185": [-4.18, -0.63, -0.42], "O170": [1.05, 3.5, -1.71], "Al229": [1.02, 2.23, -2.99], "O194": [0.06, 1.09, -4.01], "Al240": [-0.63, -4.94, -0.16], "O124": [0.42, -4.82, 1.39], "O167": [2.66, 2.6, -3.72]}, "top, those over 0.1 Å from the start": {"H243": [0.0, 0.0, 0.0], "O125": [-0.65, -0.57, 0.91], "Al123": [-1.14, 0.43, -1.35], "Al152": [2.05, 0.7, -0.08], "O155": [2.28, -1.1, 0.0], "O129": [1.25, 2.11, 0.7], "Al180": [-0.1, -2.24, 1.3], "Al195": [-1.33, 0.42, 2.23], "O163": [-2.67, 0.81, -0.39], "O215": [0.21, 0.48, 3.19], "O138": [1.32, -1.95, 2.27], "O220": [-1.6, 1.97, -2.28], "O212": [3.46, 1.37, -1.09], "O142": [-1.44, -2.79, 2.33], "Al154": [-2.92, 2.41, -1.14], "Al185": [-3.93, -0.5, -0.45], "O170": [0.86, 3.52, -1.87], "Al229": [0.96, 2.37, -3.22]}, "end, those over 0.1 Å from the start": {"H243": [0.27, -0.59, 0.7], "O125": [-0.61, -0.24, 0.53], "Al123": [-1.05, 0.43, -1.19], "Al152": [1.9, 0.79, -0.61], "Al180": [0.17, -3.04, 1.49], "O163": [-2.66, 0.86, -0.36], "O119": [-1.46, -1.0, -2.09], "O164": [-0.35, -3.27, -0.21], "Al122": [-0.69, -2.54, -1.86], "O220": [-1.5, 1.98, -2.22], "O216": [3.61, 0.5, 1.42], "O142": [-1.38, -2.84, 2.32], "Al154": [-2.88, 2.43, -1.16], "Al185": [-3.89, -0.47, -0.46], "Al229": [0.89, 2.19, -2.96], "O194": [-0.01, 1.1, -4.12], "Al240": [-0.84, -5.02, -0.34], "O124": [0.59, -4.74, 1.71]}}, "other_routes_in_r²SCAN": ["Its top lies 0.59 eV under the given one's, and in it Ge94–O131 also breaks."], "run_times": ["r²SCAN relaxation in our DFT code (242 atoms): 102 s on 16 vCPUs (AMD EPYC).", "r²SCAN single point with a search for lower states in our DFT code, 4 runs (242 atoms): 150 to 454 s each on 16 vCPUs (AMD EPYC, Intel Xeon).", "sketches of the reaction's routes from a model of springs, 2 runs: 4 to 5 s each on 2 vCPUs (AMD EPYC).", "searches for saddles and their ends with a learned potential, and not DFT, 2 runs (242 atoms): 35 to 45 s each on one shared H100.", "r²SCAN single point in our DFT code, 16 runs (242 atoms): 55 to 448 s each on 16 vCPUs (AMD EPYC, Intel Xeon, Intel Xeon 6975P-C).", "r²SCAN relaxation of a reaction's end in our DFT code, 27 runs (242 atoms): 123 to 1,002 s each on 16 vCPUs (AMD EPYC, AMD EPYC 9755, Intel Xeon).", "r²SCAN relaxation of a reaction's end in our DFT code (242 atoms): 25 s on one H100.", "r²SCAN elastic band in our DFT code, 4 runs (242 atoms): 542 to 885 s each on 32 vCPUs (AMD EPYC, Intel Xeon).", "HSE06 relaxation in our DFT code (242 atoms): 231 s on 32 vCPUs (AMD EPYC).", "HSE06 single point with a search for lower states in our DFT code, 4 runs (242 atoms): 45 to 51 s each on one H100.", "HSE06 relaxation of a reaction's end in our DFT code, 2 runs (242 atoms): 153 to 456 s each on 32 vCPUs (AMD EPYC, Intel Xeon).", "HSE06 elastic band in our DFT code (242 atoms): 3,779 s on 32 vCPUs (AMD EPYC).", "HISS single point with a search for lower states in our DFT code, 3 runs (242 atoms): 62 to 86 s each on one H100.", "HISS single point with a search for lower states in our DFT code (242 atoms): 83 s on one H200.", "r²SCAN displacements of hydrogen in our DFT code, 3 runs (242 atoms): 344 to 448 s each on 16 vCPUs (AMD EPYC, AMD EPYC 9755, Intel Xeon).", "search of the reaction's routes with the learned potential PET-MAD (242 atoms): 1,101 s on 16 vCPUs (AMD EPYC)."]}